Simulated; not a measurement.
{"formula": "RbIn3S5", "space_group": "P2/m", "property": "orbital make-up of the electronic states", "method": {"name": "r²SCAN+rVV10, with Löwdin's projections of the states", "program": "our DFT code", "known_error": "In our tests on 61 crystals, our DFT code and VASP agreed within 0.05 eV on a centre and 1 point on a share nine times in ten, but another choice of orbitals often changes a share by 10 to 60% of itself, and typically moves a centre by 0.1 eV, or by 0.3 for an early metal's d and 0.7 for a metal's p."}, "notes": ["Our DFT code projects the states on free atoms' orbitals, made orthogonal by Löwdin's method, and our own script averages over energy, so counts and shares are approximate.", "A shell's centre is the mean energy of the middle 80% of its filled states, over all its element's atoms, and its marks are the means around their 10% and 90% points. Its count includes its share of the bonds, so a formally empty shell has one too.", "Energies are from the valence-band top, and states are counted down to −17 eV. A shell may have gaps between its marks, so its centre is a mean and needn't be a level. Weight in a distant band can pull a mark far out, and the centre too.", "The shares of the highest filled and the lowest empty state are means over any states that are degenerate with them. Those within 0.3 eV can differ, since a flatter band nearby can outweigh that state.", "The rest of the states lies in shells that aren't named, such as most elements' outer s, or in no orbital, as between the atoms. Most metals' empty p shells aren't projected on, so their neighbours' counts and shares take in part of that weight.", "These states are calculated without spin–orbit coupling, which would split In 5p and Rb 4p.", "The remaining notes are on the crystal's structure and ground state.", "The gap in r²SCAN+rVV10 is typically 20 to 30% too narrow, by our tests."], "values": {"filled_shells": {"Rb 4p": {"electrons_per_atom": 6.0, "centre_eV": -10.34, "lower_mark_eV": -10.7, "upper_mark_eV": -10.2}, "In 5s": {"electrons_per_atom": 0.9, "centre_eV": -5.83, "lower_mark_eV": -12.5, "upper_mark_eV": -3.4}, "In 5p": {"electrons_per_atom": 1.5, "centre_eV": null, "lower_mark_eV": null, "upper_mark_eV": -1.5}, "S 3p": {"electrons_per_atom": 4.7, "centre_eV": -1.95, "lower_mark_eV": -4.8, "upper_mark_eV": -0.4}}, "shares_within_0.3_eV_of_the_valence_band_top_percent": {"S 3p": 97, "In 5p": 1, "the rest": 2}, "shares_within_0.3_eV_of_the_conduction_band_bottom_percent": {"In 5s": 43, "S 3p": 33, "In 5p": 12, "the rest": 11}, "shares_of_the_highest_filled_state_percent": {"S 3p": 98, "the rest": 2}, "shares_of_the_lowest_empty_state_percent": {"In 5s": 44, "S 3p": 35, "In 5p": 10, "the rest": 11}}, "structure": {"cell": {"a": 12.337, "b": 3.786, "c": 15.347, "beta": 112.49}, "sites": [["Rb", "1a", 0, 0, 0], ["Rb", "2n", 0.3628, 0.5, 0.5733], ["In", "1f", 0, 0.5, 0.5], ["In", "2m", 0.0202, 0, 0.7145], ["In", "2m", 0.3821, 0, 0.0697], ["In", "2n", 0.2778, 0.5, 0.273], ["In", "2n", 0.3251, 0.5, 0.8337], ["S", "1e", 0.5, 0.5, 0], ["S", "2m", 0.1188, 0, 0.4578], ["S", "2m", 0.2289, 0, 0.897], ["S", "2m", 0.3767, 0, 0.3735], ["S", "2m", 0.434, 0, 0.7812], ["S", "2n", 0.0586, 0.5, 0.2107], ["S", "2n", 0.1439, 0.5, 0.6782], ["S", "2n", 0.2667, 0.5, 0.1069]], "relaxed_in": "r²SCAN+rVV10", "starting_structure": "a calculated one from the Materials Project"}, "ground_state": {"method": "r²SCAN+rVV10", "program": "our DFT code", "energy_above_hull_meV_per_atom": 0, "magnetic_order": "none"}, "notes_on_the_results": {"notes": ["Part of In 5p lies far down, among the s bands, which pull its lower mark down to −12.5 eV, and can pull its centre too, which comes out at −5.73 eV, so neither is given as a value.", "The highest energy at which Rb 4p holds most of the states is −10.07 eV, and the next band begins 4.10 eV above that."]}, "run_times": {"this_property": ["Our DFT code, r²SCAN+rVV10 single point with density of states (27 atoms, 63 k-points, 300-point k-mesh for the density of states): 77 s on 16 vCPUs (AMD EPYC)."]}}